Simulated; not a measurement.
{"subject": "A step of wet etching: the Sb–O bond of Sb(OH)₂–OSb(OH)₂, attacked in water by HCl, with 3 further water molecules", "context": "The cluster is a free molecule that stands for one site of the native oxide of a III–V compound of Sb, with no lattice to hold it. The etchant is met in hydrochloric acid and the SC-2 clean. Clusters and etchants are crossed systematically, so this needn't be a workable etch, and one step's rate isn't a film's etch rate.", "cluster_smiles": "[OH][Sb]([OH])[O:2][Sb:1]([OH])[OH]", "etchant_smiles": "[ClH:3]", "numbered_atoms": "1 is the centre, 2 leaves it, and 3 or an atom like it attacks. Protons on N, O, S and halogens are free to move, so the names are of the starting forms.", "total_charge": 0, "method": {"search": "A learned potential (OrbMol-v2), with a correction for the solvent that we fitted to DFT, searched at random for the complexes, intermediates and saddles, with protons passing directly or by way of the other molecules. It kept only paths on which the named etchant breaks the named bond, though a water may bind the centre too, and which leave the cluster's other bonds whole. So an attack by another of the molecules, on another bond or on a capping group may be faster. Most of that search ran on a quicker network that we taught to copy the potential, which then refined the lowest. All structures are closed shells, so no path by way of radicals, or of the solid's own electrons and holes, was searched.", "structures_and_vibrations": "B3LYP-D4 in PySCF, in a C-PCM continuum of water with SMD's radii (but at least 2 Å for metals), then converged the lowest candidates, followed each saddle downhill to both its ends by relaxations in short steps, and gave the vibrations, by differences of its forces. Its basis is def2-SVP on H to F, and def2-TZVP on heavier atoms without the main groups' f functions, with diffuse functions on N, chalcogens and halogens. Every structure, vibration and energy here is from DFT or beyond. ", "energies": "Final energies are single points by PySCF, in the def2-TZVPD basis with density fitting, in SMD's continuum of water at 25 °C, with SMD18's radii for Br and I and at least 2 Å for each metal. Elements past Kr have def2's scalar-relativistic core potentials, and there is no other relativity, no spin–orbit coupling and no counterpoise correction. The second continuum is C-PCM, with 1.2 times the van der Waals radii (1.32 Å for H, and at least 2.4 Å for metals) and no surface tensions. The values in a vacuum are on the same structures. There most ions with two or more negative charges don't bind their last electrons, which only the basis holds in. CCSD(T) is a composite estimate of its basis limit in a vacuum, with ωB97M-V's solvation energy added: Hartree–Fock in quadruple zeta, MP2's correlation extrapolated from triple and quadruple zeta (both by PySCF), and Psi4's DLPNO-CCSD(T) less its local MP2 in triple zeta, with its normal cut-offs, but for a tight one on pairs and looser ones on triples. The bases are jun-cc-pV(n+d)Z for H, B to F and Al to Cl, cc-pwCVnZ for the d block, and aug-cc-pwCVnZ less its highest diffuse shell for the heavier p block, with core potentials from Cu on. The d block's outer cores and the heavier p block's d shells are correlated, and other cores are frozen. On 14 small reactions of ours, the local approximation was 0.014 eV (0.6% of their mean size) from canonical CCSD(T) on average, and at most 0.04 eV (3%), and bound every complex a little too weakly.", "charges_and_bond_orders": "Charges, Wiberg's bond orders (both in intrinsic atomic orbitals) and frontier levels are ωB97M-V's in SMD. Atoms are numbered by their lines in that point's own structure, and angles are in degrees.", "free_energies": "A free energy adds to each method's energy the zero-point and thermal terms of a rigid rotor and harmonic oscillator, with Grimme's free-rotor entropy for soft modes, at 1 mol/L. Each state is the lowest arrangement that was found for it, with no symmetry number or entropy of conformers, so values are for one bond. Changes of conformer and of hydrogen bonds, the moves of protons away from an intermediate's centre or within the reactants' and products' complexes, and a metal's uptake of water are all taken to be fast.", "barriers_and_rates": "The barrier is the largest rise in free energy along the path, from the separate reactants, their complex, or any intermediate that is reached before that rise's top. B3LYP-D4, with estimated thermal terms, judges which minima off the path are so reached. But where such a minimum seemed deep enough to raise the barrier, and its way in lay within about 30 kJ/mol of that top, ωB97M-V at 25 °C settles it for all methods. Every method's barrier is along the path that is lowest by ωB97M-V, which needn't be its own lowest. Rates are Eyring's, with no tunnelling or recrossing. The continuum is that of pure water at 25 °C at every temperature, which is a rough stand-in for a hot or concentrated bath, and its own entropy is counted in the energy. Bringing molecules together costs a gas's entropy here, so a barrier from the separate reactants probably grows too fast with temperature, by roughly 15 kJ/mol in 100 K, and these rates give no reliable activation energy."}, "known_errors": "These calculations missed their check against measurements, in every method. On 31 measured rates of molecules in water, ωB97M-V's barriers are 13 kJ/mol (17%) off on average, which is over a hundredfold in rate. It orders 49 of 53 clearly different pairs of molecules' rates rightly, but its differences are about as far off as the measured ones are large. Against 19 etch rates of Si, Ge and their compounds, each taken as one site's barrier, it's 27 kJ/mol (30%) off, and orders only 16 of 21 clear pairs rightly, so it doesn't predict selectivities. Its 22 activation energies are 30 kJ/mol (51%) too low on average. No molecule tested an oxidation, fluoride's attack on Si, or any bond of Si or Ge but Si–O, and nothing tested HfO₂, ZrO₂, a low-k film or any III–V compound but AlN. In our own tests, three new searches in place of the one, with an earlier and less thorough way of following them up, moved 102 barriers by 4 kJ/mol (6%) on average, 13 of them by over 10, and by at most 26. Converging and vibrating the structures again in a triple-zeta basis on every atom moved 21 smaller cases' barriers by 1.2 kJ/mol (1.4%) on average, and by at most 4. The forces leave out the grid's response. Adding it, on a finer grid, moved 34 structures' free energies by 0.3 kJ/mol on average (0.4% of a typical barrier), and by at most 3.", "separate_reactants": {"about": "The zero of every level is the cluster alone at 1 mol/L, and the etchant together with its waters at 1 mol/L, each in the continuum. That leaves out the coming together of Cl⁻ and H₃O⁺ from a dilute bath, whose free energy is +22 kJ/mol by ωB97M-V at 1 mol/L, from three waters round each.", "cluster": {"centre": "Sb5", "centre's_charge": 1.59, "centre's_neighbours": [{"atoms": "Sb5–O4", "group": "O(Sb), which leaves", "length_ang": 2.007, "bond_order": 0.71, "charge": -1.02, "hydrogen_bonds_accepted": 0}, {"atoms": "Sb5–O6", "group": "OH", "length_ang": 2.016, "bond_order": 0.71, "charge": -0.96, "hydrogen_bonds_accepted": 0, "angle_from_the_leaving_atom": 95}, {"atoms": "Sb5–O7", "group": "OH", "length_ang": 2.015, "bond_order": 0.71, "charge": -0.96, "hydrogen_bonds_accepted": 0, "angle_from_the_leaving_atom": 95}], "highest_filled_eV": -9.586, "lowest_empty_eV": 0.542}, "etchant_with_its_waters": {"molecules": "Cl⁻ + H₃O⁺ + 2 H₂O", "highest_filled_eV": -9.665}}, "mechanism": "associative: the centre takes a new group, and the bond breaks afterwards", "lowest_path_found": [{"point": "the reactants' complex", "molecules": "Sb₂H₅O₅⁺ + Cl⁻ + 3 H₂O", "free_energy_at_25_C_kJ_per_mol": {"ωB97M-V": 0.4, "PBE0-D3(BJ)": -4.4, "r²SCAN-D4": -0.7, "LC-ωPBE-D3(BJ)": 1.5, "ωB97M-V in C-PCM": 23.4}, "energy_without_thermal_terms_by_ωB97M-V_kJ_per_mol": -67.0, "centre": "Sb5", "centre's_charge": 1.66, "centre's_neighbours": [{"atoms": "Sb5–O4", "group": "O(Sb), which leaves", "length_ang": 1.988, "bond_order": 0.76, "charge": -0.98, "hydrogen_bonds_accepted": 1}, {"atoms": "Sb5–O6", "group": "OH", "length_ang": 1.984, "bond_order": 0.8, "charge": -0.92, "hydrogen_bonds_accepted": 0, "angle_from_the_leaving_atom": 96}, {"atoms": "Sb5–O7", "group": "OH₂", "length_ang": 2.165, "bond_order": 0.48, "charge": -0.73, "hydrogen_bonds_accepted": 0, "angle_from_the_leaving_atom": 91}]}, {"point": "saddle 1", "what": "Between the two ends of its descents, Sb5–Cl8 forms and H19 moves from O4 to O10.", "unstable_mode_per_cm": "680i", "that_mode_mostly_changes": ["O4–H19", "O10–H19"], "free_energy_at_25_C_kJ_per_mol": {"ωB97M-V": 7.1, "PBE0-D3(BJ)": 0.2, "r²SCAN-D4": 0.1, "LC-ωPBE-D3(BJ)": 6.5, "ωB97M-V in C-PCM": 3.4}, "energy_without_thermal_terms_by_ωB97M-V_kJ_per_mol": -45.3, "note": "By ωB97M-V, with the thermal terms, it lies under a neighbouring minimum, and so is no barrier from that side.", "centre": "Sb5", "centre's_charge": 1.59, "centre's_neighbours": [{"atoms": "Sb5–O4", "group": "O(Sb), which leaves", "length_ang": 2.073, "bond_order": 0.59, "charge": -0.9, "hydrogen_bonds_accepted": 1}, {"atoms": "Sb5–O6", "group": "OH", "length_ang": 2.057, "bond_order": 0.64, "charge": -0.9, "hydrogen_bonds_accepted": 1, "angle_from_the_leaving_atom": 88}, {"atoms": "Sb5–O7", "group": "OH", "length_ang": 2.02, "bond_order": 0.69, "charge": -0.88, "hydrogen_bonds_accepted": 1, "angle_from_the_leaving_atom": 94}, {"atoms": "Sb5–Cl8", "group": "Cl", "length_ang": 3.061, "bond_order": 0.2, "charge": -0.73, "hydrogen_bonds_accepted": 2, "angle_from_the_leaving_atom": 91}], "other_changing_bonds": [{"atoms": "O4–H19", "length_ang": 1.21, "bond_order": 0.43}, {"atoms": "O10–H19", "length_ang": 1.21, "bond_order": 0.41}]}, {"point": "intermediate 1", "what": "an adduct", "molecules": "Sb₂H₄O₅Cl⁻ + H₃O⁺ + 2 H₂O", "free_energy_at_25_C_kJ_per_mol": {"ωB97M-V": 9.4, "PBE0-D3(BJ)": 2.1, "r²SCAN-D4": -0.3, "LC-ωPBE-D3(BJ)": 10.2, "ωB97M-V in C-PCM": 1.2}, "energy_without_thermal_terms_by_ωB97M-V_kJ_per_mol": -54.7, "centre": "Sb5", "centre's_charge": 1.54, "centre's_neighbours": [{"atoms": "Sb5–O4", "group": "O(Sb), which leaves", "length_ang": 2.062, "bond_order": 0.6, "charge": -1.01, "hydrogen_bonds_accepted": 1}, {"atoms": "Sb5–O6", "group": "OH", "length_ang": 2.037, "bond_order": 0.67, "charge": -0.88, "hydrogen_bonds_accepted": 1, "angle_from_the_leaving_atom": 87}, {"atoms": "Sb5–O7", "group": "OH", "length_ang": 2.075, "bond_order": 0.59, "charge": -0.84, "hydrogen_bonds_accepted": 2, "angle_from_the_leaving_atom": 86}, {"atoms": "Sb5–Cl8", "group": "Cl", "length_ang": 2.836, "bond_order": 0.32, "charge": -0.76, "hydrogen_bonds_accepted": 0, "angle_from_the_leaving_atom": 159}]}, {"point": "saddle 2", "what": "Between the two ends of its descents, H21 moves from O11 to O4.", "unstable_mode_per_cm": "581i", "that_mode_mostly_changes": ["O4–H21", "O11–H21"], "free_energy_at_25_C_kJ_per_mol": {"ωB97M-V": 12.5, "PBE0-D3(BJ)": 3.7, "r²SCAN-D4": 1.8, "LC-ωPBE-D3(BJ)": 11.7, "ωB97M-V in C-PCM": 9.1}, "energy_without_thermal_terms_by_ωB97M-V_kJ_per_mol": -43.1, "centre": "Sb5", "centre's_charge": 1.53, "centre's_neighbours": [{"atoms": "Sb5–O4", "group": "O(Sb), which leaves", "length_ang": 2.142, "bond_order": 0.5, "charge": -0.94, "hydrogen_bonds_accepted": 1}, {"atoms": "Sb5–O6", "group": "OH", "length_ang": 2.031, "bond_order": 0.68, "charge": -0.88, "hydrogen_bonds_accepted": 1, "angle_from_the_leaving_atom": 87}, {"atoms": "Sb5–O7", "group": "OH", "length_ang": 2.061, "bond_order": 0.62, "charge": -0.86, "hydrogen_bonds_accepted": 2, "angle_from_the_leaving_atom": 84}, {"atoms": "Sb5–Cl8", "group": "Cl", "length_ang": 2.732, "bond_order": 0.41, "charge": -0.7, "hydrogen_bonds_accepted": 0, "angle_from_the_leaving_atom": 162}], "other_changing_bonds": [{"atoms": "O4–H21", "length_ang": 1.295, "bond_order": 0.36}, {"atoms": "O11–H21", "length_ang": 1.153, "bond_order": 0.48}]}, {"point": "intermediate 2", "what": "an adduct", "molecules": "Sb₂H₅O₅Cl + 3 H₂O", "free_energy_at_25_C_kJ_per_mol": {"ωB97M-V": -9.8, "PBE0-D3(BJ)": -13.3, "r²SCAN-D4": -11.1, "LC-ωPBE-D3(BJ)": -6.6, "ωB97M-V in C-PCM": -12.7}, "energy_without_thermal_terms_by_ωB97M-V_kJ_per_mol": -69.8, "centre": "Sb5", "centre's_charge": 1.52, "centre's_neighbours": [{"atoms": "Sb5–O4", "group": "OH(Sb), which leaves", "length_ang": 2.338, "bond_order": 0.31, "charge": -0.86, "hydrogen_bonds_accepted": 0}, {"atoms": "Sb5–O6", "group": "OH", "length_ang": 1.998, "bond_order": 0.74, "charge": -0.95, "hydrogen_bonds_accepted": 0, "angle_from_the_leaving_atom": 87}, {"atoms": "Sb5–O7", "group": "OH", "length_ang": 2.055, "bond_order": 0.62, "charge": -0.85, "hydrogen_bonds_accepted": 2, "angle_from_the_leaving_atom": 81}, {"atoms": "Sb5–Cl8", "group": "Cl", "length_ang": 2.596, "bond_order": 0.54, "charge": -0.62, "hydrogen_bonds_accepted": 0, "angle_from_the_leaving_atom": 167}]}, {"point": "held point 1", "what": "No lower saddle was found for this part, in which Sb5–O4 breaks. In its place this is the structure relaxed with O4–Sb5 held apart, from which DFT falls to the bonded side when it's let go.", "force_left_on_that_bond_eV_per_ang": 0.06, "free_energy_at_25_C_kJ_per_mol": {"ωB97M-V": -0.7, "PBE0-D3(BJ)": -4.8, "r²SCAN-D4": -0.9, "LC-ωPBE-D3(BJ)": 0.6, "ωB97M-V in C-PCM": 0.2}, "energy_without_thermal_terms_by_ωB97M-V_kJ_per_mol": -54.5, "centre": "Sb5", "centre's_charge": 1.53, "centre's_neighbours": [{"atoms": "Sb5–O4", "group": "OH(Sb), which leaves", "length_ang": 3.648, "bond_order": 0, "charge": -0.93, "hydrogen_bonds_accepted": 0}, {"atoms": "Sb5–O6", "group": "OH", "length_ang": 1.985, "bond_order": 0.76, "charge": -0.89, "hydrogen_bonds_accepted": 1, "angle_from_the_leaving_atom": 82}, {"atoms": "Sb5–O7", "group": "OH", "length_ang": 2.02, "bond_order": 0.69, "charge": -0.88, "hydrogen_bonds_accepted": 1, "angle_from_the_leaving_atom": 74}, {"atoms": "Sb5–Cl8", "group": "Cl", "length_ang": 2.464, "bond_order": 0.72, "charge": -0.5, "hydrogen_bonds_accepted": 0, "angle_from_the_leaving_atom": 167}]}, {"point": "the products' complex", "molecules": "SbH₄O₃Cl + SbH₃O₃ + 2 H₂O", "free_energy_at_25_C_kJ_per_mol": {"ωB97M-V": -7.0, "PBE0-D3(BJ)": -8.4, "r²SCAN-D4": -8.3, "LC-ωPBE-D3(BJ)": -2.4, "ωB97M-V in C-PCM": -13.0}, "energy_without_thermal_terms_by_ωB97M-V_kJ_per_mol": -65.3, "centre": "Sb5", "centre's_charge": 1.55, "centre's_neighbours": [{"atoms": "Sb5–O4", "group": "OH(Sb), which leaves", "length_ang": 4.34, "bond_order": 0, "charge": -0.85, "hydrogen_bonds_accepted": 2}, {"atoms": "Sb5–O6", "group": "OH", "length_ang": 2.02, "bond_order": 0.69, "charge": -0.88, "hydrogen_bonds_accepted": 1}, {"atoms": "Sb5–O7", "group": "OH", "length_ang": 2.031, "bond_order": 0.67, "charge": -0.84, "hydrogen_bonds_accepted": 2}, {"atoms": "Sb5–Cl8", "group": "Cl", "length_ang": 2.604, "bond_order": 0.54, "charge": -0.63, "hydrogen_bonds_accepted": 0}, {"atoms": "Sb5–O10", "group": "OH₂", "length_ang": 2.348, "bond_order": 0.3, "charge": -0.75, "hydrogen_bonds_accepted": 0}]}], "barrier": {"at_25_C_kJ_per_mol": {"ωB97M-V": 27.7, "PBE0-D3(BJ)": 22.1, "r²SCAN-D4": 16.2, "LC-ωPBE-D3(BJ)": 25.4, "ωB97M-V in C-PCM": 23.5}, "range_over_the_methods_kJ_per_mol": 11.5, "that_range_as_percent_of_ωB97M-V's_barrier": 42, "by_ωB97M-V_it_runs": "from intermediate 3, a side well that is reached more easily than that top, to saddle 2", "its_parts_by_ωB97M-V_kJ_per_mol": {"energy_in_a_vacuum": 7.3, "the_continuum": 24.8, "zero_point_energy": -8.8, "thermal_enthalpy": -4.5, "minus_T_times_entropy": 8.9}, "the_same_rise_by_the_structures'_B3LYP-D4_kJ_per_mol": 27.7}, "rates": [{"celsius": 25, "barrier_by_ωB97M-V_kJ_per_mol": 27.7, "log10_of_the_rate_per_second_with_1_mol_per_L_of_etchant_with_its_parts_together": {"ωB97M-V": 7.9, "PBE0-D3(BJ)": 8.9, "r²SCAN-D4": 9.9, "LC-ωPBE-D3(BJ)": 8.3, "ωB97M-V in C-PCM": 8.7}}, {"celsius": 80, "barrier_by_ωB97M-V_kJ_per_mol": 29.1, "log10_of_the_rate_per_second_with_1_mol_per_L_of_etchant_with_its_parts_together": {"ωB97M-V": 8.6, "PBE0-D3(BJ)": 9.4, "r²SCAN-D4": 10.2, "LC-ωPBE-D3(BJ)": 8.9, "ωB97M-V in C-PCM": 7.9}}], "other_minima": [{"point": "intermediate 3", "what": "an adduct", "molecules": "Sb₂H₅O₅Cl + 3 H₂O", "free_energy_at_25_C_kJ_per_mol": {"ωB97M-V": -15.2, "PBE0-D3(BJ)": -18.4, "r²SCAN-D4": -14.4, "LC-ωPBE-D3(BJ)": -13.6, "ωB97M-V in C-PCM": -14.4}, "energy_without_thermal_terms_by_ωB97M-V_kJ_per_mol": -75.2, "centre": "Sb5", "centre's_charge": 1.53, "centre's_neighbours": [{"atoms": "Sb5–O4", "group": "O(Sb), which leaves", "length_ang": 2.002, "bond_order": 0.71, "charge": -0.98, "hydrogen_bonds_accepted": 1}, {"atoms": "Sb5–O6", "group": "OH₂", "length_ang": 2.358, "bond_order": 0.3, "charge": -0.76, "hydrogen_bonds_accepted": 0, "angle_from_the_leaving_atom": 85}, {"atoms": "Sb5–O7", "group": "OH", "length_ang": 2.033, "bond_order": 0.68, "charge": -0.88, "hydrogen_bonds_accepted": 1, "angle_from_the_leaving_atom": 96}, {"atoms": "Sb5–Cl8", "group": "Cl", "length_ang": 2.641, "bond_order": 0.5, "charge": -0.61, "hydrogen_bonds_accepted": 1, "angle_from_the_leaving_atom": 90}]}], "ways_into_side_wells": [{"from": "intermediate 1", "to": "intermediate 3", "point": "saddle 3", "what": "Between the two ends of its descents, H14 moves from O10 to O6.", "unstable_mode_per_cm": "274i", "that_mode_mostly_changes": ["O6–H14", "O10–H14"], "free_energy_at_25_C_kJ_per_mol": {"ωB97M-V": 1.0, "PBE0-D3(BJ)": -4.9, "r²SCAN-D4": -4.0, "LC-ωPBE-D3(BJ)": -1.3, "ωB97M-V in C-PCM": -0.1}, "energy_without_thermal_terms_by_ωB97M-V_kJ_per_mol": -48.4, "note": "By ωB97M-V, with the thermal terms, it lies under a neighbouring minimum, and so is no barrier from that side.", "centre": "Sb5", "centre's_charge": 1.55, "centre's_neighbours": [{"atoms": "Sb5–O4", "group": "O(Sb), which leaves", "length_ang": 1.99, "bond_order": 0.73, "charge": -1.02, "hydrogen_bonds_accepted": 0}, {"atoms": "Sb5–O6", "group": "OH", "length_ang": 2.14, "bond_order": 0.49, "charge": -0.83, "hydrogen_bonds_accepted": 1, "angle_from_the_leaving_atom": 85}, {"atoms": "Sb5–O7", "group": "OH", "length_ang": 2.028, "bond_order": 0.69, "charge": -0.9, "hydrogen_bonds_accepted": 1, "angle_from_the_leaving_atom": 97}, {"atoms": "Sb5–Cl8", "group": "Cl", "length_ang": 2.945, "bond_order": 0.26, "charge": -0.7, "hydrogen_bonds_accepted": 2, "angle_from_the_leaving_atom": 86}], "other_changing_bonds": [{"atoms": "O6–H14", "length_ang": 1.305, "bond_order": 0.34}, {"atoms": "O10–H14", "length_ang": 1.13, "bond_order": 0.5}], "other_imaginary_modes_counted_as_real_per_cm": ["59i"]}], "net_reaction": {"about": "That bond's reaction with the neutral reagent, between separate molecules in the continuum with no explicit water, each at 1 mol/L but for water, which is pure. Against eight measured equilibria, ωB97M-V's net reactions are 28 kJ/mol (109%) too favourable for the four in which HF replaces a borate's OH, and 6 (47%) off on average for the rest.", "smiles": "Cl + [OH][Sb]([OH])[O][Sb]([OH])[OH] >> [OH][Sb]([OH])[Cl] + [OH][Sb]([OH])[OH]", "free_energy_at_25_C_kJ_per_mol": {"ωB97M-V": -50.6, "PBE0-D3(BJ)": -55.9, "r²SCAN-D4": -55.6, "LC-ωPBE-D3(BJ)": -44.3, "CCSD(T)": -49.4, "ωB97M-V in C-PCM": -37.4}, "energy_without_thermal_terms_by_ωB97M-V_kJ_per_mol": -35.3}, "other_saddles_or_held_points": {"about": "These are the structures' own B3LYP-D4 energies, with no thermal terms, above the reactants' complex. None is on the paths above.", "list": [{"between": ["the reactants' complex", "an adduct"], "is_a_saddle": false, "energy_kJ_per_mol": 13.4, "changing_bonds_ang": ["Sb–O 3.65"]}, {"between": ["intermediate 3", "a side reaction's product"], "is_a_saddle": true, "energy_kJ_per_mol": 16.4, "changing_bonds_ang": ["Sb–Cl 3.19", "O–H 1.25", "O–H 1.17"]}, {"between": ["the reactants' complex", "intermediate 3"], "is_a_saddle": true, "energy_kJ_per_mol": 23.4, "changing_bonds_ang": ["Sb–Cl 3.96"]}, {"between": ["the reactants' complex", "an adduct"], "is_a_saddle": true, "energy_kJ_per_mol": 29.8, "changing_bonds_ang": ["O–H 1.22", "Sb–O 2.79", "O–H 1.21"]}, {"between": ["intermediate 3", "an adduct"], "is_a_saddle": true, "energy_kJ_per_mol": 32.1, "changing_bonds_ang": ["Sb–Cl 3.02", "Sb–O 3.15"]}, {"between": ["intermediate 3", "intermediate 2"], "is_a_saddle": true, "energy_kJ_per_mol": 38.3, "changing_bonds_ang": ["O–H 1.58", "O–H 1.52", "O–H 1.04", "O–H 1.19", "O–H 1.02", "O–H 1.24"]}]}, "starts_in_the_search": 10795, "series": ["M(OH)₂–OM(OH)₂, in which what changes is the element M", "Sb(OH)₂–OSb(OH)₂ with each etchant"], "structures_ang": {"the separate cluster": ["O -0.974 -0.577 1.499", "Sb 0.594 0.703 1.601", "O -0.220 1.801 0.088", "O 1.659 -0.479 0.419", "Sb 1.257 -1.347 -1.345", "O -0.499 -2.141 -0.751", "O 0.483 0.318 -2.175", "H -1.736 -0.275 2.020", "H 0.125 2.710 0.091", "H -0.848 -1.631 0.017", "H 0.157 0.918 -1.462"], "the reactants' complex": ["O -0.490 0.244 -3.593", "Sb 1.161 0.421 -2.440", "O 0.619 -1.355 -1.629", "O 0.229 1.460 -0.981", "Sb -1.608 1.326 -0.233", "O -2.532 1.179 -1.982", "O -1.454 -0.831 -0.116", "Cl 2.325 -2.069 0.917", "O -0.533 -1.572 2.163", "O -0.048 0.945 3.150", "O 1.906 1.079 1.240", "H -0.385 0.724 -4.432", "H 1.242 -1.620 -0.904", "H -1.146 -1.146 0.817", "H -0.720 -1.138 -0.748", "H -1.907 0.834 -2.668", "H 0.378 -1.816 1.871", "H -0.414 -0.699 2.616", "H 0.671 1.084 2.480", "H -0.761 1.544 2.881", "H 1.363 1.287 0.447", "H 2.104 0.120 1.147"], "saddle 1": ["O 0.205 3.120 -1.989", "Sb 1.435 1.787 -1.149", "O 0.984 2.276 0.752", "O 0.053 0.274 -1.213", "Sb -2.004 0.142 -0.996", "O -1.825 -1.903 -1.133", "O -1.920 -0.190 0.995", "Cl -2.104 2.948 0.223", "O 1.939 -2.224 1.168", "O 0.849 -2.002 -1.206", "O 0.603 -0.113 2.155", "H -0.616 3.228 -1.458", "H 0.046 2.570 0.817", "H -2.208 -2.218 -1.969", "H -2.182 0.635 1.442", "H -0.082 -2.342 -1.138", "H 2.891 -2.042 1.158", "H 1.516 -1.419 1.579", "H 0.548 -0.831 -1.224", "H 1.292 -2.162 -0.311", "H 0.873 0.731 1.725", "H -0.292 -0.265 1.771"], "intermediate 1": ["O -0.586 1.810 1.802", "Sb -1.256 -0.013 2.504", "O 0.589 -0.445 3.151", "O -1.094 -0.897 0.727", "Sb 0.236 -2.319 0.049", "O -0.053 -1.553 -1.816", "O 1.713 -0.980 0.628", "Cl 2.500 -3.437 -1.243", "O -0.122 1.108 -2.114", "O 1.200 1.456 0.026", "O -2.589 0.645 -0.971", "H -1.318 2.379 1.508", "H 1.191 -0.598 2.388", "H 0.520 -2.039 -2.434", "H 2.583 -1.327 0.362", "H -2.082 0.048 -0.362", "H 0.682 1.386 -0.874", "H -0.017 0.118 -2.120", "H 1.479 0.490 0.242", "H 0.483 1.672 0.739", "H -3.004 1.298 -0.388", "H -1.054 1.197 -1.803"], "saddle 2": ["O -0.832 1.383 -1.307", "Sb -2.287 -0.011 -1.026", "O -3.243 0.922 0.454", "O -1.062 -1.121 0.158", "Sb -0.110 -0.688 2.026", "O -1.863 0.159 2.605", "O 0.647 0.946 1.024", "Cl 0.844 0.658 4.203", "O 0.595 -0.032 -3.184", "O 2.710 -0.399 -0.222", "O 0.779 -1.848 -1.279", "H -0.258 1.392 -0.503", "H -2.779 0.761 1.318", "H -1.724 0.664 3.425", "H 0.965 1.608 1.663", "H 0.114 0.603 -2.593", "H 0.005 -0.175 -3.940", "H 0.671 -1.278 -2.104", "H 2.081 0.210 0.238", "H 3.270 -0.763 0.481", "H -0.108 -1.558 -0.601", "H 1.585 -1.436 -0.835"], "intermediate 2": ["O -1.098 -0.458 -1.396", "Sb -2.184 0.692 -0.174", "O -3.074 -0.932 0.631", "O -0.779 0.628 1.317", "Sb 0.496 -1.145 2.152", "O -1.172 -2.244 2.101", "O 0.945 -1.355 0.157", "Cl 1.781 -3.366 2.548", "O 0.418 1.180 -2.987", "O 1.080 2.517 1.016", "O 2.204 0.905 -0.853", "H -0.368 -0.901 -0.886", "H -3.892 -0.703 1.104", "H -1.902 -1.783 1.618", "H 1.398 -2.198 -0.016", "H -0.148 1.407 1.251", "H -0.186 0.558 -2.508", "H 0.657 0.722 -3.807", "H 0.764 3.334 0.601", "H 1.548 2.018 0.293", "H 1.831 0.067 -0.491", "H 1.680 1.055 -1.673"], "held point 1": ["O 0.519 -0.684 -1.800", "Sb -1.398 -1.278 -1.970", "O -2.074 -0.372 -0.311", "O -1.149 -3.005 -0.948", "Sb 0.733 -2.027 2.021", "O -0.343 -0.371 1.818", "O 1.881 -1.506 0.442", "Cl 2.301 -1.064 3.659", "O 1.101 1.838 1.309", "O 0.580 2.039 -1.349", "O -2.168 2.300 -0.891", "H 0.970 -1.012 -0.980", "H -1.443 -0.421 0.455", "H 0.207 0.448 1.641", "H 2.514 -2.206 0.205", "H 0.992 1.949 0.326", "H 2.041 1.644 1.440", "H -2.209 1.346 -0.624", "H -0.378 2.240 -1.240", "H 0.592 1.077 -1.574", "H -0.904 -3.732 -1.544", "H -2.366 2.798 -0.083"], "the products' complex": ["O 1.333 -1.707 2.351", "Sb 2.745 -1.013 1.121", "O 2.221 0.906 1.187", "O 1.614 -1.288 -0.571", "Sb -1.994 0.612 0.915", "O -0.970 -0.245 2.431", "O -0.317 1.585 0.311", "Cl -2.487 2.701 2.389", "O -1.347 -0.486 -2.955", "O -1.052 -1.139 -0.334", "O 0.857 0.912 -2.112", "H 0.496 -1.176 2.328", "H 1.287 1.077 0.908", "H -1.570 -0.608 3.104", "H -0.371 2.525 0.556", "H -1.286 -0.986 -1.289", "H -2.083 0.120 -3.131", "H -0.561 0.099 -2.802", "H 1.853 -2.109 -1.032", "H 0.404 1.305 -1.332", "H -0.054 -1.206 -0.336", "H 1.283 0.122 -1.708"], "intermediate 3": ["O 0.579 -0.057 2.760", "Sb -0.415 -1.376 1.622", "O -1.981 -0.074 1.439", "O 0.426 -0.784 -0.100", "Sb 0.963 0.997 -0.839", "O -1.318 1.539 -0.581", "O 1.007 1.972 0.945", "Cl 3.505 0.395 -0.452", "O -2.399 0.306 -2.714", "O 3.266 -0.818 2.601", "O -0.984 -1.965 -2.150", "H 0.716 0.773 2.237", "H -2.818 -0.545 1.287", "H -1.658 0.999 0.188", "H 1.902 2.306 1.127", "H -1.774 1.161 -1.385", "H -1.889 -0.539 -2.620", "H -2.104 0.692 -3.553", "H 2.321 -0.581 2.743", "H 3.437 -0.508 1.692", "H -0.366 -2.284 -2.824", "H -0.416 -1.608 -1.424"], "saddle 3": ["O 0.848 -1.152 0.980", "Sb 1.190 -1.509 -1.001", "O 2.783 -0.291 -1.145", "O -0.131 -0.155 -1.624", "Sb -0.741 1.600 -0.911", "O -2.334 0.487 -0.015", "O 0.189 1.469 0.886", "Cl 1.804 2.682 -1.922", "O 2.236 3.374 1.100", "O -1.724 -1.546 1.176", "O -2.088 -3.541 -0.535", "H -0.710 -1.471 1.208", "H 2.517 0.637 -1.332", "H -2.040 -0.600 0.646", "H 0.897 2.144 1.014", "H -2.942 1.049 0.493", "H 3.047 2.980 1.459", "H 2.328 3.292 0.125", "H 0.751 -0.169 1.094", "H -1.906 -2.304 0.542", "H -2.727 -3.314 -1.230", "H -1.247 -3.663 -1.007"]}, "run_times": ["search by a learned potential (OrbMol-v2) plus a model of solvation, 5 runs (11 to 22 atoms): 87 to 1,628 s each on 16 vCPUs (AMD EPYC, Intel Xeon).", "convergence of saddles, with the descents to their ends, by B3LYP-D4 in C-PCM water, in PySCF, 10 runs (22 atoms): 242 to 1,312 s each on 8 vCPUs (AMD EPYC, Intel Xeon).", "relaxation of the lowest candidates by B3LYP-D4 in C-PCM water, in PySCF, 8 runs (22 atoms): 48 to 694 s each on 8 vCPUs (AMD EPYC, Intel Xeon).", "vibrations by B3LYP-D4 in C-PCM water, in PySCF, 11 runs (11 to 22 atoms): 110 to 1,103 s each on 16 vCPUs (AMD EPYC, Intel Xeon).", "def2-TZVPD single points in PySCF, in four functionals in SMD water, and in ωB97M-V also in C-PCM and a vacuum, 18 runs (2 to 22 atoms): 9 to 1,372 s each on 4 vCPUs (AMD EPYC, Intel Xeon).", "relaxation of the lowest candidates by B3LYP-D4 in C-PCM water, in PySCF, 5 runs (2 to 11 atoms): 16 to 324 s each on 4 vCPUs (AMD EPYC).", "vibrations by B3LYP-D4 in C-PCM water, in PySCF, 4 runs (2 to 11 atoms): 7 to 170 s each on 4 vCPUs (AMD EPYC).", "search by a learned potential (OrbMol-v2) plus a model of solvation, 3 runs (2 to 7 atoms): 9 to 86 s each on 4 vCPUs (AMD EPYC)."]}